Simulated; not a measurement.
{"formula": "BiSb3Se6", "space_group": "P2_1/m", "property": "point defect", "of": {"defect": "Sb on Bi's site"}, "method": {"name": "r²SCAN+rVV10 supercell at one k-point, searched from several starting structures in PBEsol, corrected for its size, and set against HSE06's band edges", "program": "VASP 6.6.1, with our DFT code for the band edges and the permittivity, and pydefect 0.10.1 for the correction"}, "notes": ["Charges from +2 to −2 were calculated, in a supercell of 60 atoms whose images lie 11.9 Å apart. There, at one mean-value k-point, away from Γ, VASP relaxed 16 defect structures with PBEsol, and then, with r²SCAN+rVV10, the best at each charge that the defect held. A relaxation stops, often at its first step in the second functional, once it is predicted to gain under 4 meV more in the first or 8 meV in the second, and that gain is counted. One that runs out of steps may have up to 50 meV left. The size correction (after Kumagai and Oba) uses a static permittivity of 31 to 135 by axis.", "An electron that might trap itself beside it wasn't sought. Only the nearest neighbours are listed, so longer bonds may be left out.", "The remaining notes are on the crystal's structure and ground state.", "The ground state's band edges weren't searched for again with spin–orbit coupling, so its gap with that may be too wide. The ground state's two gaps alone don't show whether spin–orbit coupling has inverted the bands.", "Without spin–orbit coupling, the gap in r²SCAN+rVV10 of a compound of Pb, Bi or Po can be far wider than the real one, as it is in PbTe and Bi₂Te₃.", "With spin–orbit coupling a gap in r²SCAN+rVV10 is usually too narrow, unless the bands are inverted, so it needn't be nearer the real one than the gap without."], "structure": {"cell": {"a": 11.912, "b": 4.034, "c": 12.282, "beta": 105.68}, "sites": [["Bi", "2e", 0.1757, 0.25, 0.4963], ["Sb", "2e", 0.3521, 0.25, 0.9323], ["Sb", "2e", 0.5865, 0.25, 0.6448], ["Sb", "2e", 0.9426, 0.25, 0.1678], ["Se", "2e", 0.1313, 0.25, 0.9836], ["Se", "2e", 0.2521, 0.25, 0.2946], ["Se", "2e", 0.5859, 0.25, 0.9066], ["Se", "2e", 0.6128, 0.25, 0.4397], ["Se", "2e", 0.7589, 0.25, 0.2428], ["Se", "2e", 0.975, 0.25, 0.6204]], "relaxed_in": "r²SCAN+rVV10", "starting_structure": "a calculated one from the Alexandria database"}, "values": {"host_band_gap_eV": 0.83, "stable_charges": [0], "transition_levels": [], "formation_energy_with_fermi_level_at_valence_band_top_eV": {"0": 0.02, "-2": 2.21}, "formation_energy_with_fermi_level_in_mid_gap_eV": 0.02, "growth_for_these_energies": {"favours_the_defect": "most", "chemical_potentials_from_elements_at_0_K_eV": {"Sb": 0.0, "Bi": -0.37}, "in_equilibrium_with": ["the phases into which the crystal would decompose, in its place", "solid Bi₂Se₃ from the Materials Project", "solid Sb₂Se₃ from the Materials Project"]}}, "ground_state": {"method": "r²SCAN+rVV10", "program": "our DFT code", "energy_above_hull_meV_per_atom": 23, "magnetic_order": "none"}, "notes_on_the_results": {"notes": ["Aligned by the mean electrostatic potential, HSE06's valence-band top lies 0.16 eV below r²SCAN+rVV10's, and its conduction-band bottom 0.12 eV above r²SCAN+rVV10's, whose gap is 0.55 eV with the supercell's settings. These values leave out spin–orbit coupling, which narrows the ground state's gap by 0.24 eV. Unless it is said below, a deep level stays put while those edges move, so its depth changes by that edge's shift.", "The defect is neutral at every Fermi level, with no level in the gap. No negative state was found to be stable in the gap (though the crossing (0/−2) lies only 0.27 eV inside the conduction band).", "At a charge of 0, it has 6 Se at 2.70 to 3.22 Å, where Bi had 6 Se at 2.82 to 3.16 Å.", "At a charge of −2 it or the atoms near it can rearrange, but the best such structure that was found misses being stable by 0.53 eV where it comes nearest: it has 5 Se at 2.66 to 3.27 Å, where Bi had 6 Se at 2.82 to 3.16 Å (of which 1 Se is now 3.34 Å away).", "These energies put the crystal 23 meV per atom above its competing phases of other formulas, which is within the functional's error, so it is taken as level with them, which narrows the chemical potentials' range or fixes them."], "on_the_method": {"known_error": "This sort of defect wasn't checked systematically, but donors' levels deeper than 0.1 eV were 0.4 eV from measured ones on average, and anion vacancies' 0.6 eV; formation energies were 0.5 eV off for Schottky and Frenkel pairs, nearly all in halides, and a like calculation of neutral oxygen vacancies was 0.8 eV off."}}, "run_times": {"this_property": ["Our DFT code, r²SCAN single point, 2 runs (20 atoms): 9 s (18 k-points) and 41 s (72 k-points) on 4 vCPUs.", "Our DFT code, r²SCAN single point with band energies, 2 runs (20 atoms, 48 k-points): 61 s (bands at 26 k-points) and 90 s (bands at 101 k-points) on 4 vCPUs (Intel Xeon 6975P-C).", "Our DFT code, r²SCAN single point with band energies (20 atoms, 48 k-points, bands at 53 k-points): 3 s on one H100 GPU.", "Our DFT code, HSE06 single point with band energies (20 atoms, 36 k-points, bands at 7 k-points): 2.4 h on 32 vCPUs (Intel Xeon).", "Our DFT code, r²SCAN single point with band energies (20 atoms, 36 k-points, bands at 4 k-points): 65 s on 4 vCPUs (Intel Xeon).", "Our DFT code, r²SCAN DFPT Γ-point phonons, permittivity and Born charges with their ground state (20 atoms, 48 k-points, 144-point k-mesh for the density and further k-points of its own for the field's response): 6.9 min on 16 vCPUs (AMD EPYC).", "Our DFT code, r²SCAN DFPT Γ-point phonons with their ground state (20 atoms, 180 k-points): 5.4 min on 16 vCPUs (AMD EPYC).", "pydefect, finite-size charge corrections, 14 runs: 1 to 2 s each on 4 vCPUs (AMD EPYC), summing to 27 s.", "Its runs, timed or not, include those on the perfect crystal, and any on an element, but not those behind its hull of competing phases."]}}